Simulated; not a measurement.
{"formula": "MnF2", "space_group": "Pbcn", "property": "refractive index and optical absorption", "method": {"name": "r²SCAN+U by independent particles, moved to HSE06's gap, without excitons, local fields, phonons or spin–orbit coupling", "program": "dft", "known_error": "We have no test on magnets, and in our tests on 54 other crystals with direct gaps over 1.2 eV, it missed the refractive index measured below the gap by 3% on average."}, "notes": ["In a magnet one shift for all transitions is crude, and those within an ion's own shell, which colour many such crystals, are missing.", "The onsets share the error of HSE06's gap. We have no test on such salts of divalent manganese, and in our tests on ten ionic halides without moments, to which it gave 4 to 6 eV, HSE06 was 1.1 to 2.6 eV narrower than the measured band gap.", "The remaining notes are on the crystal's structure and ground state.", "In our tests on five chlorides and bromides, the gap in r²SCAN with a U was up to 1.5 eV too narrow. We have tested no fluoride, whose gap may be several eV too narrow.", "r²SCAN+U can choose the wrong magnetic order, or give one to a crystal that really has none."], "structure": {"cell": {"a": 4.956, "b": 5.817, "c": 5.364}, "sites": [["Mn", "4c", 0, 0.1708, 0.25], ["F", "8d", 0.2285, 0.1059, 0.5789]], "relaxed_in": "r²SCAN+U (U = 1.7 eV on Mn)", "starting_structure": "a calculated one from the Materials Project"}, "values": {"refractive_index_at_long_wavelengths": 1.51, "electronic_permittivity": 2.27, "refractive_index_at_589_nm": 1.52, "refractive_index_at_589_nm_by_polarisation": {"along a": 1.52, "along b": 1.51, "along c": 1.52}, "birefringence_at_long_wavelengths": 0.01, "birefringence_at_589_nm": 0.01, "abbe_number": 67, "onset_of_direct_absorption_at_1_per_μm_eV": 5.65, "onset_above_band_gap_eV": 0.79, "onset_of_direct_absorption_at_10_per_μm_eV": 6.86, "direct_absorption_at_589_nm_per_μm": 0, "efficiency_of_an_ideal_solar_cell_0.5_μm_thick_by_direct_absorption_percent": 0.0}, "measured": ["Measured on MnF2 (rutile, P42/mnm): electronic permittivity 2.25 (single crystal, along c, infrared reflectivity).", "Measured on MnF2 (P42/mnm): refractive index 1.4 (single crystal, at 6000 nm).", "Measured on MnF2 (P42/mnm): refractive index 1.472 (at 589 nm, in the basal plane).", "Measured on MnF2 (P42/mnm): refractive index 1.509 (at 435 nm, along c, 300 K).", "Measured on MnF2 (rutile, P42/mnm): refractive index 1.476 (single crystal).", "Measured on MnF2 (P42/mnm): refractive index 1.501 (at 589 nm, along c).", "Measured on MnF2 (P42/mnm): refractive index 1.4706 (at 632 nm, in the basal plane, 300 K).", "Measured on MnF2 (P42/mnm): size of the birefringence 0.029 (at 632 nm)."], "ground_state": {"method": "r²SCAN+U", "program": "dft", "energy_above_hull_meV_per_atom": 0, "magnetic_order": "antiferromagnetic"}, "notes_on_the_results": {"notes": ["Every transition is moved up by 1.16 eV, which makes the least direct gap 5.03 eV, as in HSE06. The band gap in HSE06 is 4.86 eV, and without phonons nothing is absorbed between the two.", "The transition across r²SCAN+U's least direct gap, at Γ, is forbidden or nearly so: its Kane energy 2|p|²/m is under 0.01 eV. No transition at that point up to 3.0 eV higher has a mean Kane energy of 1 eV.", "Direct absorption that is under 1 per μm, but can still matter in a thick piece, begins at the least direct gap of 5.03 eV.", "Some polarisation reaches 1 per μm at 5.61 eV, and at 5.72 eV all of them do, a spread of 0.11 eV. By axis, it is first reached at 5.72 eV along a, 5.61 eV along b and 5.64 eV along c.", "Up to 12 eV, the mean ε₂, smoothed, has peaks of 0.78 at 7.1 eV and 1.0 at 8.4 eV."]}, "run_times": {"this_property": ["HSE06 single point with band energies (12 atoms, 36 k-points, bands at 8 k-points, spin-polarised): 29 s on 16 vCPUs (AMD EPYC).", "r²SCAN+U single point with independent-particle optics, 2 runs (12 atoms, 240 k-points, spin-polarised): 39 s (1 k-point for the optics, 41 empty bands) and 4.6 min (55 empty bands) on 16 vCPUs (AMD EPYC).", "Together these used 92 vCPU-minutes."]}}